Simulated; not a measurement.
{"formula": "LiBaMnO3", "space_group": "Cmcm", "property": "orbital make-up of the electronic states", "method": {"name": "r²SCAN+U (U = 1.7 eV on Mn), with Löwdin's projections of the states", "program": "our DFT code", "known_error": "In our tests on eleven compounds of Cr to Ni, VASP's U, which acts on other orbitals than our DFT code's, gave the d states 1 to 9 points more of the valence edge, in one made the lowest empty state another band's, and moved the d states' centre up by up to 0.4 eV and the anion's p down by up to 0.6 in the five where those were compared, while another choice of orbitals often changes a share by 10 to 60% of itself."}, "notes": ["Our DFT code projects the states on free atoms' orbitals, made orthogonal by Löwdin's method, and our own script averages over energy, so counts and shares are approximate.", "A shell's centre is the mean energy of the middle 80% of its filled states, over all its element's atoms, and its marks are the means around their 10% and 90% points. Its count includes its share of the bonds, so a formally empty shell has one too.", "What a shell has below the lowest energy that is counted, as in the 2s bands of N, O and F, is left out, so its count can be short.", "Energies are from the valence-band top, and states are counted down to −12 eV, or −17 for Ba 5p. A shell may have gaps between its marks, so its centre is a mean and needn't be a level. Weight in a distant band can pull a mark far out, and the centre too.", "The U lowers the filled states of the shell that it acts on and raises the empty ones, so these figures depend on its size.", "The shares of the highest filled and the lowest empty state are means over any states that are degenerate with them. Those within 0.3 eV can differ, since a flatter band nearby can outweigh that state.", "The rest of the states lies in shells that aren't named, such as most elements' outer s, or in no orbital, as between the atoms. Most metals' empty p shells aren't projected on, so their neighbours' counts and shares take in part of that weight.", "The empty d shell of Ba is projected on for the shares, and not for the counts.", "The d shell of Ba is wide enough to take in part of the neighbours' states, so its weight in the filled states can be too high.", "These states are calculated without spin–orbit coupling, which would split Ba 5p.", "The remaining notes are on the crystal's structure and ground state.", "In our tests on oxides, the gap in r²SCAN with a U missed measured ones by 0.5 eV on average, and was about as often too wide as too narrow.", "r²SCAN+U can choose the wrong magnetic order, or give one to a crystal that really has none."], "caution": "The crystal's structure or ground state is in some doubt; see the notes after the results.", "values": {"filled_shells": {"Ba 5p": {"electrons_per_atom": 5.9, "centre_eV": -11.63, "lower_mark_eV": -12.0, "upper_mark_eV": -10.8}, "Mn 3d": {"electrons_per_atom": 5.0, "centre_eV": -3.48, "lower_mark_eV": -5.5, "upper_mark_eV": -0.7}, "O 2p": {"electrons_per_atom": 5.2, "centre_eV": -2.72, "lower_mark_eV": -5.0, "upper_mark_eV": -0.8}}, "shares_within_0.3_eV_of_the_valence_band_top_percent": {"O 2p": 59, "Mn 3d": 34, "Ba 5d": 2, "the rest": 5}, "shares_within_0.3_eV_of_the_conduction_band_bottom_percent": {"Mn 3d": 57, "O 2p": 30, "Ba 5d": 5, "the rest": 8}, "shares_of_the_highest_filled_state_percent": {"O 2p": 63, "Mn 3d": 32, "Ba 5d": 1, "the rest": 4}, "shares_of_the_lowest_empty_state_percent": {"Mn 3d": 58, "O 2p": 28, "Ba 5d": 5, "the rest": 9}}, "structure": {"cell": {"a": 5.469, "b": 10.305, "c": 5.435}, "sites": [["Li", "4c", 0, 0.0742, 0.25], ["Ba", "4c", 0, 0.7786, 0.25], ["Mn", "4c", 0, 0.4625, 0.25], ["O", "4c", 0, 0.262, 0.25], ["O", "8e", 0.2596, 0, 0]], "relaxed_in": "r²SCAN+U (U = 1.7 eV on Mn)", "starting_structure": "a calculated one from the Alexandria database"}, "ground_state": {"method": "r²SCAN+U", "program": "our DFT code", "energy_above_hull_meV_per_atom": 18, "magnetic_order": "antiferromagnetic"}, "notes_on_the_results": {"notes": ["The highest energy at which Ba 5p holds most of the states is −11.11 eV, and the next band begins 4.90 eV above that.", "The remaining notes are on the crystal's structure and ground state.", "The electrons with a U may settle in several states, and this is the lowest that a search found in this cell."]}, "run_times": {"this_property": ["Our DFT code, r²SCAN+U single point with density of states, 2 runs (12 atoms, 5×5×5 k-mesh, 1,440-point k-mesh for the density of states, spin-polarised): 98 s to 1.7 min each on 16 vCPUs (Intel Xeon).", "Of these, the runs added for the analysis of the shells (methods run: r²SCAN+U) used 28 vCPU-minutes.", "Of these, the runs added for the analysis of the band edges (methods run: r²SCAN+U) used 26 vCPU-minutes.", "A calculation may also rest on runs that weren't added for it."]}}